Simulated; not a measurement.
{"formula": "Na2LiPaSe4", "space_group": "P2/m", "property": "spin–orbit splittings at the band edges", "method": {"name": "r²SCAN with spin–orbit coupling", "program": "dft", "known_error": "In our tests on 11 semiconductors with no atom heavier than tellurium, r²SCAN's split-off energies were typically 5% under the measured ones (in Carrier and Wei, arXiv:cond-mat/0403409), while its gaps are usually too narrow, and its spin splittings have had only one test against measurement (Sakano et al., arXiv:1205.3005)."}, "notes": ["The bands, and so the gap, were made self-consistent with spin–orbit coupling, with no atom moved.", "The crystal has an inversion, which with time reversal keeps every level twofold, so no band's spins are split.", "Coordinates of k are in the reciprocal axes of the conventional cell.", "The remaining notes are on the crystal's structure and ground state.", "Few compounds of Pa have been made, so a missing competing phase is likelier than usual.", "The gap in r²SCAN+rVV10 is typically 20 to 30% too narrow, by our tests.", "With spin–orbit coupling a gap in r²SCAN+rVV10 is usually too narrow, so it needn't be nearer the real one than the gap without."], "structure": {"cell": {"a": 6.837, "b": 4.17, "c": 7.143, "beta": 108.16}, "sites": [["Na", "1a", 0, 0, 0], ["Na", "1e", 0.5, 0.5, 0], ["Li", "1f", 0, 0.5, 0.5], ["Pa", "1g", 0.5, 0, 0.5], ["Se", "2m", 0.2535, 0, 0.7273], ["Se", "2n", 0.2579, 0.5, 0.2739]], "relaxed_in": "r²SCAN+rVV10", "starting_structure": "a calculated one from the Alexandria database"}, "values": {"r²SCAN_gap_without_the_coupling_eV": 1.38, "r²SCAN_gap_with_the_coupling_eV": 1.19, "valence_top_at": "near k = (0.33, 0.17, 0.34)", "conduction_bottom_at": "zone-boundary point k = (0.5, 0.5, −0.5)", "valence_spin_splitting_meV": 0, "valence_spin_splitting_coefficient_α_eV_Å": 0, "conduction_spin_splitting_meV": 0, "conduction_spin_splitting_coefficient_α_eV_Å": 0}, "ground_state": {"method": "r²SCAN+rVV10", "program": "dft", "energy_above_hull_meV_per_atom": 23, "magnetic_order": "none"}, "notes_on_the_results": {"notes": ["Without the coupling, the conduction edge at the zone-boundary point k = (0.5, 0.5, −0.5) has three levels within 347 meV. With it, the second pair of levels there lies 487 meV higher than the first, and the third 698 meV higher. The closest fit to one threefold level has a split-off energy of 541 meV. That doesn't count as a value, since they may be unrelated f levels of Pa.", "Without the coupling, the valence edge isn't a threefold level that lies clear of the other bands, so it gets no split-off energy."]}, "run_times": {"this_property": ["r²SCAN single point, 2 runs (8 atoms): 8 s (54 k-points) and 23 s (210 k-points) on 4 vCPUs (Intel Xeon).", "r²SCAN single point with band energies, 3 runs (8 atoms, 54 k-points): from 11 s (bands at 30 k-points) to 28 s (bands at 115 k-points) on 4 vCPUs (Intel Xeon), summing to 52 s.", "r²SCAN+SOC single point with band energies (8 atoms, 54 k-points, with a search for the band edges over many further k-points): 8 s on 16 vCPUs (Intel Xeon).", "Together these used 7.7 vCPU-minutes."]}}